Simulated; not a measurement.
{"formula": "Na2NpO4", "space_group": "Pbam", "property": "relaxed structure and formation energy", "method": {"name": "r²SCAN", "program": "dft", "known_error": "On compounds of Pa to Cm in our tests, with or without rVV10, it missed over 50 measured formation enthalpies by 0.07 to 0.08 eV per atom and 147 volumes by 2.2% on average."}, "notes": ["A learned potential took the relaxation's first steps, and DFT finished it. No distortion of lower symmetry was looked for, except any that an order of spins or orbitals brings, so the crystal may be unstable against one.", "The values with spin–orbit coupling rest on a further run, with no atom moved and the spins started along c. All the others leave it out. With Pa to Cm we haven't tested the coupling's effect on the formation energy against measurement, and it can differ much between functionals and between programs.", "The hull is built from a list of measured and predicted phases of these elements, in the same method. Most of those were relaxed by a learned potential and then loosely by DFT, which in a few left the potential's cell as it was.", "In our tests the cohesive energies of Th to Cm missed by up to 1 eV per atom.", "A label such as O1 counts that element's sites, in the structure's order.", "The formation energy is relative to bcc Na, α-Np and O₂ molecules.", "A partly filled 5f shell has several states in r²SCAN, and a calculation can end in one that is up to 0.1 eV per atom above the lowest, with another gap and another ranking of the magnetic orders.", "The moments on neptunium are the spins alone, without the orbital moment, which opposes the spin and is usually as large or larger. The real moments on neptunium, and their order, may be quite different, or they may vanish.", "Neptunium has no stable isotope, so this crystal is radioactive.", "Its gap is called direct or indirect in the zone of the magnetic cell, which is twice as large as the crystal's primitive cell and folds its bands. r²SCAN puts the filled 5f levels of neptunium too high and the empty ones too low, so the real gap may be much wider than r²SCAN's, as it was by 1.5 to 2 eV in our tests of three dioxides.", "With spin–orbit coupling a gap in r²SCAN is usually too narrow, so it needn't be nearer the real one than the gap without.", "r²SCAN can choose the wrong magnetic order, or give one to a crystal that really has none."], "structure": {"cell": {"a": 5.691, "b": 9.633, "c": 3.473}, "sites": [["Na", "4g", 0.0619, 0.3167, 0], ["Np", "2b", 0, 0, 0.5], ["O", "4g", 0.2121, 0.0538, 0], ["O", "4h", 0.1396, 0.8217, 0.5]], "relaxed_in": "r²SCAN", "before_relaxation": {"source": "a calculated one from the Open Quantum Materials Database", "space_group": "Pbam", "cell": {"a": 5.683, "b": 9.603, "c": 3.499}, "sites": [["Na", "4g", 0.0622, 0.318, 0], ["Np", "2b", 0, 0, 0.5], ["O", "4g", 0.2168, 0.0553, 0], ["O", "4h", 0.1413, 0.8209, 0.5]]}}, "values": {"formation_energy_eV_per_atom": -2.679, "energy_above_hull_meV_per_atom": 0, "cohesive_energy_eV_per_atom": 5.23, "band_gap_eV": 1.52, "gap_is_direct": true, "least_direct_gap_eV": 1.52, "density_g_per_cm3": 6.05, "volume_Å3_per_atom": 13.6, "magnetic_order": "antiferromagnetic", "kind_of_order_is_decided_in_this_method": true, "net_moment_μB_per_formula_unit": 0.0, "formation_energy_with_spin_orbit_eV_per_atom": -2.712, "band_gap_with_spin_orbit_eV": 1.21, "dimensions_of_bonding": 3, "is_polar": false, "nearest_neighbours_Å": {"Np–O": 1.89, "Na–O": 2.35}, "neighbours": {"Na": "7 O at 2.35 to 2.67 Å", "Np": "6 O (2 at 1.89 and 4 at 2.18 Å, the nearest two 180° apart) [NpO₆ octahedron, uneven bonds, angles 74 to 106°]", "O1": "2 Np at 2.18 Å and 3 Na (1 at 2.35, 1 at 2.62 and 1 at 2.67 Å)", "O2": "1 Np at 1.89 Å and 4 Na (2 at 2.43 and 2 at 2.47 Å)"}, "shortest_distances_of_other_pairs_Å": {"Na–Na": 3.12, "Np–Np": 3.47, "Na–Np": 3.51}, "lowest_mixture_of_other_formulas": [{"formula": "Na2Np2O7", "space_group": "C2/m", "share_of_atoms": 0.524, "formation_energy_eV_per_atom": -2.841, "structure_is_by_analogy": true}, {"formula": "Na4NpO5", "space_group": "I4/m", "share_of_atoms": 0.476, "formation_energy_eV_per_atom": -2.438, "structure_is_from": "the Materials Project"}], "energy_above_that_mixture_meV_per_atom": -30}, "measured": ["Measured: formation enthalpy -1763.8 kJ/mol (α, 298.15 K).", "Measured: formation enthalpy -1763.8 kJ/mol, or -2.6115 eV/atom (α, 298.15 K)."], "notes_on_the_results": {"notes": ["Through its 7 O, Na shares faces with 2 Na, edges with 3 Na and 4 Np, and corners with 6 Na and 2 Np. Through its 6 O, Np shares edges with 8 Na and 2 Np, and corners with 4 Na.", "Another structure of this formula, one built by analogy with a form of K₂NpO₄, in space group I4/mmm, lies 71 meV per atom above the crystal.", "The relaxed crystal is itself among the listed phases, one built by analogy with a form of Na₂UO₄."]}, "run_times": {"relaxation_and_ground_state": ["The learned potential PET-OMat, first guess at the structure, which DFT may not use (14 atoms): 10 s on 4 vCPUs (AMD EPYC).", "r²SCAN single point, 14 runs: from 11 s (14 atoms, 30 k-points, light settings) to 67 s (28 atoms, 18 k-points, spin-polarised, light settings) on 4 vCPUs, summing to 6.3 min.", "r²SCAN single point, 11 runs (spin-polarised): from 11 s (14 atoms, 30 k-points, light settings) to 47 s (28 atoms, 18 k-points, light settings) on 16 vCPUs (AMD EPYC), summing to 4.1 min.", "r²SCAN relaxation (14 atoms, 60 k-points, spin-polarised, 6 steps): 39 s on 16 vCPUs (AMD EPYC).", "r²SCAN single point with band energies, 3 runs (28 atoms, spin-polarised): from 16 s (18 k-points, bands at 12 k-points) to 44 s (96 k-points, bands at 54 k-points) on 16 vCPUs (AMD EPYC), summing to 84 s.", "r²SCAN+SOC single point with band energies, 2 runs (28 atoms, 18 k-points): 2.8 min (bands at 12 k-points) and 15 min (with a search for the band edges over many further k-points) on 16 vCPUs (AMD EPYC).", "Together these used 6.9 vCPU-hours."]}}